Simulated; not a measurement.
{"formula": "Bi", "space_group": "R-3m", "property": "relaxed structure and ground state", "method": {"name": "r²SCAN", "program": "dft", "spin_orbit_shift_from": {"band gap": "r²SCAN+SOC"}, "in_general": "The crystal is relaxed with density functional theory in a plane-wave PAW code, using r²SCAN, a meta-GGA functional, with spin. DFT starts from a learned potential's guess (PET-MAD or PET-OMat) where that lies near the starting structure, and from the starting structure too where the guess goes far. A few collinear magnetic orders are tried wherever a moment survives, and the relaxation keeps the starting symmetry unless such an order lowers it. All this is at 0 K, for perfectly ordered crystals, without zero-point energy, spin–orbit coupling, a Hubbard U or long-range dispersion forces."}, "structure": {"cell": {"a": 4.531, "c": 12.421}, "sites": [["Bi", "6c", 0, 0, 0.2314]], "relaxed_in": "r²SCAN", "starting_structure": "a measured one from the Crystallography Open Database", "before_relaxation": {"space_group": "R-3m", "cell": {"a": 4.546, "c": 11.862}, "sites": [["Bi", "6c", 0, 0, 0.2339]]}}, "values": {"volume_Å3_per_atom": 36.8, "density_g_per_cm3": 9.43, "formation_energy_eV_per_atom": 0.0, "cohesive_energy_eV_per_atom": 2.28, "band_gap_eV": 0.0, "formation_energy_with_spin_orbit_eV_per_atom": 0.0, "band_gap_with_spin_orbit_eV": 0.0, "magnetic_order": "none"}, "measured": ["Measured at 298 K: a = 4.546 Å and c = 11.862 Å (Schiferl and Barrett, Journal of Applied Crystallography, 1969; COD 9009658). The relaxed volume is 4.0% larger. In the measured cell, the relaxed fractional coordinates put every atom within 0.03 Å of its measured place."], "notes_on_the_results": {"notes": ["Relaxed Bi: space group R-3m, 2 atoms in the primitive cell, 36.80 Å³ per atom, 9.43 g/cm³", "Neighbours: Bi has 6 Bi (3 at 3.07 and 3 at 3.64 Å) [octahedron, uneven bonds, angles 77 to 95°].", "The strongest bonds, judged by their lengths, form layers, and the shortest contact between those is Bi–Bi at 3.64 Å.", "Formation energy: 0.000 eV per atom, from rhombohedral Bi (space group R-3m).", "Magnetism: no moments survive from a start with parallel spins.", "Band gap (r²SCAN): none, as the valence and conduction bands overlap, by at least 0.33 eV. The density of states at the Fermi level, averaged over about 0.1 eV, is 0.09 per eV per atom.", "Band gap in r²SCAN, with spin–orbit coupling: none, as the valence and conduction bands overlap by at least 0.06 eV. Without it there is none, as they overlap by at least 0.33 eV. The two overlaps come from different k-points, so a change in them needn't all be the coupling's. The coupling lowers the density of states at the Fermi level by 0.02 per eV per atom, to 0.07.", "In r²SCAN the coupling hardly changes the formation energy."]}, "run_times": {"this_calculation": ["r²SCAN single point (2 atoms, 5×5×5 k-mesh, spin-polarised): 4 s on 4 vCPUs (AMD EPYC).", "r²SCAN relaxation (2 atoms, 11×11×11 k-mesh, 6 steps): 10 s on 4 vCPUs (AMD EPYC).", "r²SCAN relaxation (2 atoms, 15×15×15 k-mesh, 6 steps): 12 s on 16 vCPUs (Intel Xeon).", "r²SCAN single point with band energies, 4 runs (2 atoms, 9×9×9 k-mesh): from 4 s (bands at 360 k-points) to 11 s (bands at 1,077 k-points) on 4 vCPUs, summing to 23 s.", "r²SCAN single point with density of states (2 atoms, 2,000 k-points): 6 s on 4 vCPUs (AMD EPYC).", "r²SCAN+SOC single point with density of states (2 atoms, 2,000 k-points): 10 s on 16 vCPUs (AMD EPYC).", "r²SCAN+SOC single point with band energies (2 atoms, 2,000 k-points, bands at 12 k-points): 5 s on 16 vCPUs (AMD EPYC).", "Together these used 10 vCPU-minutes."]}}